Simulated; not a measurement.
{"formula": "CaSnSiO5", "space_group": "C2/c", "property": "the volume at which its energy is least, and the bulk modulus", "method": {"name": "AFQMC on the volume, starting from the crystal as relaxed in r²SCAN", "program": "Our DFT code; VASP 6.6.1", "by_quantity": ["bulk modulus: AFQMC, under hydrostatic pressure; in a supercell of 16 atoms, carried to the infinite crystal by the RPA", "volume: AFQMC; in a supercell of 16 atoms, carried to the infinite crystal by the RPA"], "in_general": "Auxiliary-field quantum Monte Carlo (AFQMC), without a constraint, in a supercell of up to 168 electrons, carried to the infinite crystal by Hartree–Fock and the random-phase approximation (RPA). It takes three volumes, without vibrations. For twelve simple crystals its volumes lay 0.9% above the measurements in Goldzak et al. (2022) on average, and r²SCAN's 1.2%. Its bulk moduli missed by 2% (at most 8%), and r²SCAN's by 3%. Our DFT code does the random walk, with harder atomic datasets than a ground state's, at their own cutoff. VASP gives Hartree–Fock and the RPA. Our own scripts choose the supercells, extrapolate in the basis and the k-mesh, and add the parts.", "caveats": ["Our DFT code calculated the energy by auxiliary-field quantum Monte Carlo (AFQMC) at 11.09, 12.25 and 13.54 Å³ per atom, in a supercell of 16 atoms at one k-point, with a basis made from PBEsol's orbitals. VASP carried it to the infinite crystal by the random-phase approximation (RPA) on Hartree–Fock orbitals. The cell's shape changes as it does under a slight pressure in r²SCAN. At each volume, r²SCAN relaxed the atoms.", "The errors are judged from the walk's noise, and from our tests on other crystals against measurements and in larger supercells."]}, "notes": ["Our DFT code calculated the energy by auxiliary-field quantum Monte Carlo (AFQMC) at 11.09, 12.25 and 13.54 Å³ per atom, in a supercell of 16 atoms at one k-point, with a basis made from PBEsol's orbitals. VASP carried it to the infinite crystal by the random-phase approximation (RPA) on Hartree–Fock orbitals. The cell's shape changes as it does under a slight pressure in r²SCAN. At each volume, r²SCAN relaxed the atoms.", "The errors are judged from the walk's noise, and from our tests on other crystals against measurements and in larger supercells. The curve's shape is r²SCAN's: the volume takes only its slope from AFQMC, and the bulk modulus its curvature too."], "structure": {"cell": {"a": 6.696, "b": 8.902, "c": 7.172, "beta": 113.5}, "sites": [["Ca", "4e", 0, 0.3369, 0.25], ["Sn", "4a", 0, 0, 0], ["Si", "4e", 0, 0.6813, 0.25], ["O", "4e", 0, 0.0876, 0.25], ["O", "8f", 0.1093, 0.2131, 0.628], ["O", "8f", 0.1752, 0.4334, 0.9123]], "relaxed_in": "r²SCAN", "starting_structure": "a measured one from the Crystallography Open Database"}, "values": {"volume_by_AFQMC_in_Å³_per_atom": 12.17, "correction_by_AFQMC_to_the_volume_in_%": -0.7, "bulk_modulus_by_AFQMC_in_GPa": 123}, "notes_on_the_results": {"notes": ["Volume by AFQMC: 12.17 ± 0.13 Å³ per atom, with the atoms at rest, which is 0.7% smaller than r²SCAN's 12.25. The difference is no more than the error, so it doesn't settle which volume is the larger.", "Bulk modulus by AFQMC: 123 ± 9 GPa, at that volume. On the same path r²SCAN gives 120 GPa, at its own volume.", "From the smallest volume to the largest, AFQMC's energy changes by 5 meV per atom, and r²SCAN's by −8. Of AFQMC's, Hartree–Fock gives −24, the RPA's correlation 49 and the walk −20.", "Found in the same way, and set against r²SCAN's, the volume with Hartree–Fock alone is about 1% larger, and with the RPA on Hartree–Fock orbitals it is about 2% smaller."], "on_the_method": {"uncertainty_of_the_calculation": {"bulk modulus": "9 GPa", "volume": "0.13 Å³ per atom"}}}, "run_times": {"this_calculation": ["Our DFT code, PBEsol ground state (16 atoms, 18 k-points): 5 s on 4 vCPUs (AMD EPYC).", "Our DFT code, r²SCAN relaxation in a fixed cell, 7 runs (16 atoms, 245 k-points): from 9 s (1 step) to 59 s (5 steps) on 16 vCPUs, summing to 2.8 min.", "Our DFT code, free-projection AFQMC energy with its PBEsol orbitals, 3 runs (16 atoms, 1 k-point, 112 correlated electrons, 364 orbitals): from 33 min (statistical error of 0.8 meV per atom) to 60 min (statistical error of 0.7 meV per atom) on 32 vCPUs, summing to 2.5 h."]}}